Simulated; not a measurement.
{"formula": "Ba2Rh3Bi4", "space_group": "Fmmm", "property": "plasma frequency and Fermi velocity", "method": {"name": "r²SCAN+rVV10", "program": "The DFT code and BoltzTraP2 26.3.1", "known_error": "In our tests on 28 metals, its plasma frequencies missed the measured ones by 13% in the median and were mostly too high, most of all in the magnets Fe and FeSn, at 1.7 and 2.6 times the measured."}, "notes": ["BoltzTraP2 interpolated the bands from 440 irreducible k-points. The sums over the Fermi surface are at 300 K, without spin–orbit coupling. The plasma frequency is Drude's, unscreened. All electrons are taken to have one mean free path λ, which isn't calculated. Correlations that make electrons heavier are left out.", "These are the figures of the magnetic order that is given, and can change much with that order.", "The remaining notes are on the crystal's structure and ground state.", "The magnetic orders were compared without spin–orbit coupling, which is strong on Rh, and can change which is lowest."], "caution": "The crystal's structure or ground state is in some doubt; see the notes after the results.", "values": {"plasma_frequency_eV": 1.99, "rms_fermi_velocity_1e5_m_per_s": 2.9, "resistivity_times_mean_free_path_1e-16_ohm_m2": 39.8, "lowest_plasma_frequency_eV": 1.62, "highest_plasma_frequency_eV": 2.36, "resistivity_times_mean_free_path_along_best_axis_1e-16_ohm_m2": 27.9, "resistivity_times_mean_free_path_along_worst_axis_1e-16_ohm_m2": 54.7, "spin_polarisation_of_current_percent": 47}, "structure": {"cell": {"a": 6.213, "b": 10.982, "c": 14.216}, "sites": [["Ba", "8i", 0, 0, 0.3722], ["Rh", "4a", 0, 0, 0], ["Rh", "8e", 0.25, 0.25, 0], ["Bi", "16m", 0, 0.1634, 0.1429]], "relaxed_in": "r²SCAN+rVV10", "starting_structure": "a calculated one from the Alexandria database"}, "ground_state": {"method": "r²SCAN+rVV10", "program": "dft", "energy_above_hull_meV_per_atom": 83, "magnetic_order": "ferromagnetic", "kind_of_order_is_decided_in_this_method": false}, "notes_on_the_results": {"notes": ["The plasma frequency is 2.36 eV along c, 1.91 along b and 1.62 along a, with a root mean square of 1.99.", "The resistivity times λ is 27.9 × 10⁻¹⁶ Ω m² along c, 47.3 along b and 54.7 along a, with a harmonic mean of 39.8.", "The mean plasma frequency is 1.70 eV for the majority spin and 1.02 eV for the minority spin, which add in squares. In these sums the two spins have 0.36 and 0.12 states per eV and atom, with root-mean-square velocities of 2.88 and 2.96 × 10⁵ m/s. With one relaxation time, the current's spin polarisation is 47%, in favour of the majority spin.", "The remaining notes are on the crystal's structure and ground state.", "The magnetic order is undecided, since the lowest states are too close to rank with confidence. DFT often gives a metal weak moments that the real one lacks, so this one's may not be real.", "Spin–orbit coupling takes the ground state's largest spin moment from 0.36 to 0.24 μB."]}, "run_times": {"this_property": ["r²SCAN+rVV10 single point with band energies, 5 runs (9 atoms, 480 k-points, spin-polarised): from 22 s (bands at 71 k-points) to 60 s (bands at 320 k-points) on 16 vCPUs, summing to 3.3 min.", "BoltzTraP2, band interpolation and Boltzmann transport, 3 runs (9 atoms, 14 bands): from 3 s (71 irreducible k-points) to 5 s (440 irreducible k-points) on 4 vCPUs (Intel Xeon), summing to 12 s.", "Together these used 54 vCPU-minutes."]}}